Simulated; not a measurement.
{"material": "amorphous Zr₀.₈Ta₀.₂O₂.₁ on GaN", "family": "amorphous insulators on GaN and silicon carbide", "design": {"channel": "GaN", "host": "Zr", "guest": "Ta", "share": 0.2, "nitrogen": 0}, "what": "one cell of amorphous Zr₀.₈Ta₀.₂O₂.₁", "formula": "Ta6Zr24O63", "method": "Quenched from the melt with the learned potential PET-MAD, which also gave the vibrations, and relaxed with its cell in r²SCAN (our DFT code). The gap with vibrations is from one snapshot, so its difference from the gap at rest is noisy. A gap is at Γ. It passes over one filled level for every 20 anions, and up to as many empty ones that are spread over fewer than ten atoms. The optical permittivity is from r²SCAN in VASP.", "check_against_measurements": {"summary": "Barriers for holes were compared with 18 photoemission values from three groups, mostly of simple oxides on GaN. A change of insulator within one group's values was 0.63 eV off, against 1.03 eV for predicting no change, but among the metal oxides alone it was hardly better than predicting no change. Barriers for electrons failed the same check (1.6 eV off, no better than no change), and oxynitrides, the interface's own dipole and the other properties are unchecked.", "properties": {"barrier for holes": {"bar": "missed, with an error in a change of 0.63 eV, where 0.5 was allowed and predicting no change gives 1.03", "least_change_taken_as_resolved": "0.65 eV"}}, "failed": {"barrier for electrons": "an error in a change of 1.63 eV, against a bar of 0.50 and 1.60 for predicting no change"}}, "known_limit": "Against 12 measured cases on GaN and SiC, ten of this method's conduction edges were within about 0.8 eV, as often high as low. MgO's was about 3 eV too low, and that of an oxide of Al and Ti 1.5 eV too high. So a change in the barrier for electrons between insulators was no better than predicting none.", "caveats": ["By our own rule, a cell is partly crystallised if its cations' strongest Bragg peak is over half a perfect crystal's. Glassy ones have 0.15 to 0.4 of it, and some lie between.", "The hybrid's gaps of these glasses can miss those of real films by about 2 eV either way. Silica's is 9.9 eV against a measured 8.9 (Afanas'ev and Stesmans, 2000), and MgO's barriers on GaN are 2.3 eV for holes and 0.1 for electrons, against a measured 1.2 and 2.8 (Supardan and colleagues, 2019)."], "quench_ps": 13.8, "partly_crystallised": false, "density_g_cm3": 5.814, "optical_permittivity_zz": 4.451, "gap_ev": {"r2scan": 4.215, "hse06": 5.296, "dielectric_dependent_pbe0": 5.828, "dielectric_dependent_pbe0_with_vibrations": 5.767}, "cations": {"Ta": {"anions_around": 6.0, "median_bond_angstrom": 1.991}, "Zr": {"anions_around": 6.542, "median_bond_angstrom": 2.127}}, "largest_force_left_ev_angstrom": 0.051, "structure_from_learned_potential": {"lattice_angstrom": [[10.819, 0.0, 0.0], [0.0, 10.819, 0.0], [0.0, 0.0, 10.819]], "sites_fractional": [["O", 0.6247, 0.1708, 0.884], ["O", 0.6899, 0.9163, 0.9655], ["O", 0.3227, 0.667, 0.4793], ["Zr", 0.2791, 0.4999, 0.5482], ["O", 0.1974, 0.9297, 0.1105], ["Zr", 0.542, 0.1206, 0.2718], ["Zr", 0.5493, 0.7461, 0.713], ["Zr", 0.2024, 0.016, 0.2769], ["O", 0.8967, 0.8584, 0.1158], ["O", 0.422, 0.7681, 0.0561], ["O", 0.2781, 0.5675, 0.1735], ["O", 0.596, 0.2192, 0.106], ["O", 0.6442, 0.7217, 0.1179], ["Zr", 0.5388, 0.3582, 0.9683], ["Zr", 0.776, 0.5038, 0.8409], ["O", 0.1198, 0.1956, 0.3422], ["O", 0.643, 0.6569, 0.5663], ["O", 0.0033, 0.6192, 0.2152], ["O", 0.8294, 0.2194, 0.0982], ["Zr", 0.7713, 0.2269, 0.4663], ["Zr", 0.6391, 0.0035, 0.6061], ["O", 0.5237, 0.932, 0.763], ["O", 0.779, 0.9307, 0.4841], ["O", 0.8233, 0.7628, 0.3392], ["O", 0.3929, 0.6733, 0.7475], ["O", 0.7381, 0.8521, 0.6986], ["O", 0.8809, 0.3611, 0.7938], ["Zr", 0.2964, 0.5474, 0.8418], ["O", 0.7585, 0.1446, 0.6435], ["O", 0.3622, 0.1155, 0.2666], ["Ta", 0.5509, 0.8733, 0.0972], ["O", 0.0914, 0.1503, 0.9833], ["O", 0.6572, 0.6687, 0.8402], ["O", 0.8456, 0.5636, 0.4798], ["O", 0.0012, 0.7702, 0.5703], ["Zr", 0.1272, 0.537, 0.0851], ["O", 0.1945, 0.4095, 0.9505], ["O", 0.5, 0.1525, 0.676], ["O", 0.9885, 0.0173, 0.6671], ["O", 0.9514, 0.2484, 0.5446], ["Zr", 0.457, 0.6008, 0.1407], ["O", 0.3522, 0.4154, 0.7183], ["O", 0.1503, 0.6458, 0.923], ["O", 0.6031, 0.4145, 0.7901], ["Zr", 0.5129, 0.3397, 0.6446], ["Zr", 0.807, 0.7938, 0.8752], ["Zr", 0.2061, 0.2362, 0.8729], ["O", 0.5113, 0.8584, 0.5368], ["O", 0.8637, 0.0805, 0.9022], ["O", 0.1147, 0.4418, 0.4573], ["Ta", 0.4523, 0.0764, 0.8422], ["Zr", 0.0672, 0.7091, 0.7519], ["O", 0.609, 0.1003, 0.4482], ["Zr", 0.9174, 0.1901, 0.738], ["Zr", 0.8779, 0.9424, 0.3042], ["Ta", 0.7217, 0.0976, 0.008], ["O", 0.1966, 0.0748, 0.5313], ["O", 0.632, 0.2934, 0.3329], ["Zr", 0.8188, 0.7514, 0.5425], ["O", 0.8548, 0.6325, 0.9798], ["Ta", 0.0959, 0.9322, 0.572], ["Zr", 0.6421, 0.5238, 0.4372], ["O", 0.8497, 0.1234, 0.3326], ["Zr", 0.9802, 0.2245, 0.2131], ["Ta", 0.1368, 0.2392, 0.5169], ["Zr", 0.0483, 0.9659, 0.0172], ["Zr", 0.9674, 0.4999, 0.3585], ["O", 0.8819, 0.653, 0.742], ["O", 0.1852, 0.8433, 0.6901], ["O", 0.5021, 0.9001, 0.2669], ["O", 0.1125, 0.2427, 0.7116], ["Zr", 0.7189, 0.3616, 0.183], ["O", 0.284, 0.062, 0.8271], ["O", 0.0485, 0.392, 0.1729], ["Zr", 0.8253, 0.6863, 0.1626], ["O", 0.6827, 0.377, 0.5526], ["O", 0.75, 0.5335, 0.2615], ["O", 0.2948, 0.3064, 0.5232], ["O", 0.0437, 0.9355, 0.3924], ["Ta", 0.4234, 0.788, 0.4057], ["O", 0.1681, 0.565, 0.6877], ["O", 0.7209, 0.4218, 0.9986], ["O", 0.3983, 0.2475, 0.9066], ["O", 0.282, 0.8817, 0.3767], ["O", 0.4722, 0.4676, 0.5074], ["O", 0.9903, 0.8441, 0.8755], ["O", 0.013, 0.0429, 0.1871], ["O", 0.8705, 0.3442, 0.3257], ["O", 0.5418, 0.4377, 0.1517], ["O", 0.4368, 0.5184, 0.9629], ["O", 0.4791, 0.0137, 0.0089], ["O", 0.5113, 0.6501, 0.3242], ["O", 0.6822, 0.012, 0.1745]]}, "structure_after_r2scan": {"lattice_angstrom": [[10.487, -0.253, 0.111], [-0.253, 11.067, -0.218], [0.111, -0.218, 10.551]], "sites_fractional": [["O", 0.6182, 0.1474, 0.8767], ["O", 0.6811, 0.9062, 0.9526], ["O", 0.2893, 0.6514, 0.4628], ["Zr", 0.2872, 0.505, 0.5694], ["O", 0.2148, 0.9412, 0.1018], ["Zr", 0.5427, 0.1251, 0.2709], ["Zr", 0.5604, 0.7486, 0.7453], ["Zr", 0.1925, 0.0147, 0.28], ["O", 0.8615, 0.8424, 0.1087], ["O", 0.4458, 0.7532, 0.9399], ["O", 0.2794, 0.5988, 0.1584], ["O", 0.5962, 0.2133, 0.1013], ["O", 0.6286, 0.7084, 0.1081], ["Zr", 0.5393, 0.3563, 0.9724], ["Zr", 0.7925, 0.5005, 0.8446], ["O", 0.1223, 0.2001, 0.3291], ["O", 0.6526, 0.6599, 0.5847], ["O", 0.0006, 0.6333, 0.2381], ["O", 0.8277, 0.2167, 0.092], ["Zr", 0.7709, 0.2238, 0.466], ["Zr", 0.6315, 0.9946, 0.6012], ["O", 0.5016, 0.9325, 0.7551], ["O", 0.7757, 0.9364, 0.4841], ["O", 0.8077, 0.7679, 0.3432], ["O", 0.4092, 0.6401, 0.7048], ["O", 0.7342, 0.8553, 0.7032], ["O", 0.8886, 0.3557, 0.7982], ["Zr", 0.3174, 0.5801, 0.8619], ["O", 0.7523, 0.1427, 0.645], ["O", 0.3622, 0.1038, 0.2727], ["Ta", 0.5272, 0.855, 0.063], ["O", 0.0982, 0.1986, 0.0044], ["O", 0.6771, 0.6616, 0.8534], ["O", 0.8554, 0.5728, 0.482], ["O", 0.0103, 0.7786, 0.5713], ["Zr", 0.1096, 0.5708, 0.0839], ["O", 0.1835, 0.446, 0.9484], ["O", 0.4709, 0.1524, 0.6831], ["O", 0.0086, 0.0219, 0.6645], ["O", 0.9541, 0.2403, 0.5417], ["Zr", 0.4702, 0.5888, 0.159], ["O", 0.348, 0.4093, 0.7525], ["O", 0.1673, 0.68, 0.9298], ["O", 0.6113, 0.4034, 0.796], ["Zr", 0.5033, 0.3346, 0.6479], ["Zr", 0.829, 0.7882, 0.9075], ["Zr", 0.213, 0.2842, 0.8714], ["O", 0.5057, 0.8469, 0.5205], ["O", 0.8668, 0.0781, 0.8977], ["O", 0.1218, 0.4307, 0.4691], ["Ta", 0.4296, 0.0711, 0.8412], ["Zr", 0.086, 0.7238, 0.7522], ["O", 0.6021, 0.0956, 0.4489], ["Zr", 0.9184, 0.1837, 0.7358], ["Zr", 0.8652, 0.946, 0.2904], ["Ta", 0.715, 0.0881, 0.0025], ["O", 0.2046, 0.0845, 0.5094], ["O", 0.6263, 0.288, 0.3372], ["Zr", 0.8203, 0.7631, 0.5448], ["O", 0.89, 0.6211, 0.9968], ["Ta", 0.1154, 0.9337, 0.561], ["Zr", 0.6489, 0.5259, 0.454], ["O", 0.8401, 0.1221, 0.3172], ["Zr", 0.9952, 0.2295, 0.1878], ["Ta", 0.1428, 0.244, 0.512], ["Zr", 0.0996, 0.003, 0.983], ["Zr", 0.9821, 0.4964, 0.3641], ["O", 0.8992, 0.6597, 0.7584], ["O", 0.2102, 0.8549, 0.6791], ["O", 0.4393, 0.8189, 0.2195], ["O", 0.1186, 0.2468, 0.7098], ["Zr", 0.7223, 0.3548, 0.1873], ["O", 0.2483, 0.0594, 0.8538], ["O", 0.0482, 0.4127, 0.1749], ["Zr", 0.8122, 0.675, 0.1768], ["O", 0.6849, 0.3726, 0.556], ["O", 0.7408, 0.5258, 0.2692], ["O", 0.3083, 0.3117, 0.5366], ["O", 0.0302, 0.9402, 0.3851], ["Ta", 0.3998, 0.7731, 0.4007], ["O", 0.1711, 0.5693, 0.7093], ["O", 0.7264, 0.4274, 0.009], ["O", 0.3911, 0.2392, 0.924], ["O", 0.2626, 0.8829, 0.3978], ["O", 0.4765, 0.4718, 0.5275], ["O", 0.009, 0.861, 0.8794], ["O", 0.0137, 0.0406, 0.1633], ["O", 0.8741, 0.3425, 0.3253], ["O", 0.529, 0.4221, 0.1653], ["O", 0.4502, 0.5133, 0.9725], ["O", 0.462, 0.0028, 0.0061], ["O", 0.515, 0.6348, 0.3457], ["O", 0.6533, 0.9965, 0.1705]]}, "run_times": ["r²SCAN and HSE06 on the channel's crystal in our DFT code (4 atoms): 11 s on 16 vCPUs (Intel Xeon).", "melt, quench and vibrations of the glass with PET-MAD, 6 runs (93 atoms): 1,764 to 1,951 s each on 4 vCPUs (AMD EPYC).", "r²SCAN relaxation of the glass in our DFT code, 6 runs (93 atoms): 109 to 373 s each on 16 vCPUs (AMD EPYC, Intel Xeon).", "levels of the glass in our DFT code, once with HSE06 and twice with dielectric-dependent PBE0, 6 runs (93 atoms): 173 to 375 s each on 16 vCPUs (AMD EPYC).", "melt and quench of the insulator on the channel with PET-MAD, 10 runs (270 atoms): 795 to 1,571 s each on 16 vCPUs (AMD EPYC, Intel Xeon).", "r²SCAN relaxation of the stack in our DFT code, 10 runs (360 atoms): 371 to 1,158 s each on 16 vCPUs (AMD EPYC, Intel Xeon)."]}